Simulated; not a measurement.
{"formula": "SrMgNiH4", "space_group": "P2_13", "property": "point defect", "of": {"defect": "H vacancy", "site": ["H", "4a", 0.9279, 0.9279, 0.9279]}, "method": {"name": "DD-RSH-CAM supercell at one k-point, with the atoms held where r²SCAN left them after a search in PBEsol, and corrected for its size", "program": "VASP 6.6.1, with our DFT code for the band gap and the permittivities, our DFT code for the step to the valence-band top, and pydefect 0.10.1 for the correction", "known_error": "This sort of defect wasn't checked systematically, but donors' levels deeper than 0.1 eV were 0.4 eV from measured ones on average, and anion vacancies' 0.2 eV. Any check of this hybrid's levels against measurement, here or in the notes, used r²SCAN's step from the supercell's highest filled level to the valence-band top. None was repeated with the hybrid's own step, which is used here. That step is calculated in our DFT code, and is taken to be the same in VASP."}, "notes": ["The remaining notes are on the crystal's structure and ground state.", "The gap in r²SCAN is typically 20 to 30% too narrow, by our tests."], "caution": "Some of these results are doubtful; see the notes after them.", "values": {"host_band_gap_eV": 3.19, "stable_charges": [1, 0, -1], "further_charges_may_be_stable": true, "transition_levels": [{"charges": "+1/0", "above_valence_band_eV": 1.45, "below_conduction_band_eV": 1.74}, {"charges": "0/-1", "above_valence_band_eV": null, "below_conduction_band_eV": null}]}, "structure": {"cell": {"a": 6.873}, "sites": [["Sr", "4a", 0.337, 0.337, 0.337], ["Mg", "4a", 0.652, 0.652, 0.652], ["Ni", "4a", 0.0612, 0.0612, 0.0612], ["H", "4a", 0.9279, 0.9279, 0.9279], ["H", "12b", 0.0398, 0.5816, 0.2337]], "relaxed_in": "r²SCAN", "starting_structure": "a measured one, of the deuterated compound, from the Crystallography Open Database"}, "ground_state": {"method": "r²SCAN", "program": "our DFT code", "energy_above_hull_meV_per_atom": 0, "magnetic_order": "none"}, "notes_on_the_results": {"notes": ["Charges from +3 to −1 were calculated, in a supercell of 56 atoms whose images lie 9.7 Å apart. There, at one mean-value k-point, away from Γ, VASP relaxed nine defect structures with PBEsol, and then, with r²SCAN, the best at each charge that the defect held. A relaxation stops, often at its first step in the second functional, once it is predicted to gain under 4 meV more in the first or 8 meV in the second, and that gain is counted. One that runs out of steps may have up to 50 meV left. The size correction (after Kumagai and Oba) uses a static permittivity of 17.4. Of two sites it is on the one that is lowest at a charge of +1, by 0.26 eV in PBEsol. Its other charges were started only there, and on another site its levels may differ.", "VASP then ran DD-RSH-CAM on three of the defect's structures and on the perfect cell, with the atoms held. Those are the states that were stable in r²SCAN or might become so, and the hybrid hasn't tested any other charge. The valence-band top is the perfect cell's highest level, moved by DD-RSH-CAM's own step from its k-point to the true top, and the gap of 3.2 eV is DD-RSH-CAM's by our DFT code. The step from the perfect cell's highest filled level to the valence-band top is 0.19 eV, by two DD-RSH-CAM runs in our DFT code on r²SCAN's structures: the perfect supercell at its one k-point, and the crystal's own cell on a k-mesh. Having only one k-point shifts that level, usually downwards through the exact exchange, and counting the step from it cancels that error. DD-RSH-CAM's share of exact exchange falls from 100% at short range to 16% at long range, which is the inverse of the crystal's electronic permittivity, and is half way between at 0.4 Å. Where a band edge is made of d levels whose shell isn't full, DD-RSH-CAM's gap can be far too wide: by 1 to 3 eV in the monoxides from MnO to NiO (Liu et al., 2020, J. Phys.: Condens. Matter 32, 015502). In our tests it is 0.7 eV too wide in TiO₂, whose shell is empty, and in LiCoO₂, whose cobalt has no moment, it is 6.5 eV where HSE06 gives 4.2.", "As the Fermi level rises through the gap, the defect's charge seems to go from +1 to 0, then −1. (+1/0) lies 1.45 eV above the valence-band top and 1.74 eV below the conduction-band bottom.", "At a charge of +1, its nearest Ni (at first 1.59 Å away) moves about 0.25 Å outwards. At a charge of 0, with one unpaired electron and 51% of the atoms' spin on three Ni, its nearest Ni (at first 1.59 Å away) moves about 0.1 Å outwards. At a charge of −1, its nearest Ni (at first 1.59 Å away) moves by under 0.05 Å on average.", "The study in r²SCAN has these doubts, which the hybrid hasn't tested. A separate search, for the crystal's doping limits, found this defect lower, with a formation energy at the valence-band top of 2.27 eV at a charge of −1, though perhaps on another site. So a stable charge or a level may be missing or wrong here.", "At some charges this defect may have a lower structure than the one that is described here, on this site or another. So the values that this is likeliest to change aren't given, and the others are for the structures that were found."]}, "run_times": {"this_property": ["Our DFT code, r²SCAN DFPT permittivity and Born charges with their ground state (28 atoms, 54 k-points, further k-points of its own for the field's response): 13 s on 16 vCPUs (AMD EPYC).", "Our DFT code, RPA@r²SCAN dielectric matrix at one q-point with its ground state (28 atoms, 4 k-points, 1,355 empty bands, 150 eV screening cutoff): 1.8 min on 16 vCPUs (Intel Xeon).", "Our DFT code, DD-RSH-CAM single point (28 atoms, 32 k-points): 82 s on 16 vCPUs (Intel Xeon).", "Our DFT code, DD-RSH-CAM's screened stand-in single point with band energies (28 atoms, 32 k-points, bands at 1 k-point): 1.8 min on 16 vCPUs (Intel Xeon).", "Our DFT code, r²SCAN single point (28 atoms, 32 k-points): 11 s on 4 vCPUs (Intel Xeon).", "Our DFT code, HSE06 single point with band energies (28 atoms, 32 k-points, bands at 1 k-point): 54 s on 16 vCPUs (Intel Xeon).", "Our DFT code, r²SCAN single point with band energies (28 atoms, 54 k-points, bands at 4 k-points): 11 s on 4 vCPUs (Intel Xeon).", "Our DFT code, r²SCAN DFPT Γ-point phonons, permittivity and Born charges with their ground state (28 atoms, 54 k-points, further k-points of its own for the field's response): 38 s on 16 vCPUs (AMD EPYC).", "pydefect, finite-size charge corrections, 10 runs: 2 to 3 s each on 4 vCPUs (AMD EPYC), summing to 22 s.", "Our DFT code, DD-RSH-CAM single point of the perfect supercell for the step to the valence-band top (56 atoms, 1 k-point): 10 s on 16 vCPUs (Intel Xeon).", "Our DFT code, DD-RSH-CAM single point with band edges for the step to the valence-band top (28 atoms, 64 k-points): 48 s on 16 vCPUs (Intel Xeon).", "Its runs, timed or not, include those on the perfect crystal, and the semilocal search for the defect's structures."]}}